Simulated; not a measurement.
{"formula": "CsYZnSe3", "space_group": "Cmcm", "property": "the gap, split-off energies, and Rashba and valley splittings of an insulator", "method": {"name": "a study of the band edges with spin–orbit coupling, starting from the crystal as relaxed in r²SCAN+rVV10", "program": "dft", "settings": {"functional": "r2SCAN"}, "run_in": "r²SCAN with spin–orbit coupling", "as_run": ["The DFT code calculated the crystal again in r²SCAN with spin–orbit coupling, self-consistently and with no atom moved."], "in_general": "The DFT code finds the band edges self-consistently with spin–orbit coupling, on the ground state's structure. A Rashba or other linear coefficient is half the slope at which the spins' branches part, from where time reversal joins them. In r²SCAN, split-off energies lie typically 5% under the measurements in Carrier and Wei (arXiv:cond-mat/0403409). One giant Rashba splitting matches Sakano's photoemission (arXiv:1205.3005). The gaps are too narrow. The DFT code gives the levels and spins. Our own scripts take their differences and slopes, and take the crystal field out of a split-off energy by Hopfield's model."}, "notes": ["The DFT code calculated the crystal again in r²SCAN with spin–orbit coupling, self-consistently and with no atom moved.", "The crystal has an inversion, which with time reversal keeps every level twofold, so no band's spins are split."], "caution": "Some of these results are doubtful; see the notes after them.", "structure": {"cell": {"a": 4.129, "b": 15.784, "c": 10.908}, "sites": [["Cs", "4c", 0, 0.2589, 0.25], ["Y", "4a", 0, 0, 0], ["Zn", "4c", 0, 0.5409, 0.25], ["Se", "4c", 0, 0.946, 0.25], ["Se", "8f", 0, 0.3807, 0.5587]], "relaxed_in": "r²SCAN+rVV10", "starting_structure": "a measured one from the Crystallography Open Database"}, "values": {"band_gap_with_spin–orbit_coupling_in_r²SCAN_in_eV": 2.5, "split-off_energy_of_the_valence_edge_in_r²SCAN_in_eV": null, "spin_splitting_at_the_valence_edge_in_r²SCAN_in_meV": 0, "linear_coefficient_of_the_valence_edge's_spin_splitting_in_r²SCAN_in_eV_Å": 0, "share_of_Rashba's_pattern_in_the_valence_edge's_spins_in_r²SCAN_in_%": 0, "share_of_the_valence_edge's_spins_on_one_axis_in_r²SCAN_in_%": null, "overall_share_of_the_valence_edge's_spins_on_one_axis_in_r²SCAN_in_%": null, "split-off_energy_of_the_conduction_edge_in_r²SCAN_in_eV": null, "spin_splitting_at_the_conduction_edge_in_r²SCAN_in_meV": 0, "linear_coefficient_of_the_conduction_edge's_spin_splitting_in_r²SCAN_in_eV_Å": 0, "share_of_Rashba's_pattern_in_the_conduction_edge's_spins_in_r²SCAN_in_%": 0, "share_of_the_conduction_edge's_spins_on_one_axis_in_r²SCAN_in_%": null, "overall_share_of_the_conduction_edge's_spins_on_one_axis_in_r²SCAN_in_%": null, "valley_splitting_of_the_valence_edge_in_r²SCAN_in_meV": 0}, "notes_on_the_results": {"notes": ["Band gap with the coupling: 2.50 eV, indirect, from Γ to the zone-boundary point k = (0, 1, 0), against 2.59 eV without it. At the valence edge's k-point the direct gap is only 51 meV wider. Here k is in the reciprocal axes of the conventional cell.", "Without the coupling, the valence edge at Γ has three levels within 244 meV. With it, the second pair of levels there lies 144 meV lower than the first, and the third 310 meV lower. The closest fit to one threefold level has a split-off energy of 167 meV. That doesn't count as a value, since without the coupling another level lies only 3.8 meV beyond them, and may be among those pairs.", "Without the coupling, the conduction edge isn't a threefold level that lies clear of the other bands, so it gets no split-off energy."]}, "run_times": {"this_calculation": ["r²SCAN single point, 2 runs (12 atoms): 7 s (48 k-points) and 11 s (120 k-points) on 4 vCPUs (AMD EPYC).", "r²SCAN single point with band energies (12 atoms, 48 k-points, bands at 49 k-points): 7 s on 16 vCPUs (Intel Xeon).", "r²SCAN single point with band energies (12 atoms, 48 k-points, bands at 8 k-points): 14 s on 4 vCPUs (Intel Xeon).", "r²SCAN+SOC single point with band energies (12 atoms, 48 k-points, with a search for the band edges over many further k-points): 15 s on 16 vCPUs (AMD EPYC).", "Together these used 8.0 vCPU-minutes."]}}